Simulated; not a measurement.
{"formula": "(H3O)UVO6", "space_group": "P2_1/c", "property": "orbital make-up of the electronic states", "method": {"name": "r²SCAN+rVV10, with Löwdin's projections of the states", "program": "our DFT code", "known_error": "In our tests on 61 crystals, our DFT code and VASP agreed within 0.05 eV on a centre and 1 point on a share nine times in ten, but another choice of orbitals often changes a share by 10 to 60% of itself, and typically moves a centre by 0.1 eV, or by 0.3 for an early metal's d and 0.7 for a metal's p."}, "notes": ["Our DFT code projects the states on free atoms' orbitals, made orthogonal by Löwdin's method, and our own script averages over energy, so counts and shares are approximate.", "A shell's centre is the mean energy of the middle 80% of its filled states, over all its element's atoms, and its marks are the means around their 10% and 90% points. Its count includes its share of the bonds, so a formally empty shell has one too.", "What a shell has below the lowest energy that is counted, as in the 2s bands of N, O and F, is left out, so its count can be short.", "Energies are from the valence-band top, and states are counted down to −12 eV. A shell may have gaps between its marks, so its centre is a mean and needn't be a level. Weight in a distant band can pull a mark far out, and the centre too.", "In reality the 5f states of U are much changed by spin–orbit coupling and by correlation, which are left out, so their figures are only a rough guide.", "The shares of the highest filled and the lowest empty state are means over any states that are degenerate with them. Those within 0.3 eV can differ, since a flatter band nearby can outweigh that state.", "The rest of the states lies in shells that aren't named, such as most elements' outer s, or in no orbital, as between the atoms. Most metals' empty p shells aren't projected on, so their neighbours' counts and shares take in part of that weight.", "The d shell of U is wide enough to take in part of the neighbours' states, so its weight in the filled states can be too high.", "The remaining notes are on the crystal's structure and ground state.", "Where empty 5f levels set the gap, that in r²SCAN+rVV10 can be far narrower than a hybrid functional's, and we haven't tested it against measurement.", "With spin–orbit coupling a gap in r²SCAN+rVV10 is usually too narrow, so it needn't be nearer the real one than the gap without."], "caution": "The crystal's structure or ground state is in some doubt; see the notes after the results.", "values": {"filled_shells": {"U 6d": {"electrons_per_atom": 1.6, "centre_eV": -3.3, "lower_mark_eV": -4.4, "upper_mark_eV": -2.1}, "U 5f": {"electrons_per_atom": 2.6, "centre_eV": -1.77, "lower_mark_eV": -3.4, "upper_mark_eV": -0.4}, "V 3d": {"electrons_per_atom": 2.9, "centre_eV": -3.22, "lower_mark_eV": -4.4, "upper_mark_eV": -1.8}, "O 2p": {"electrons_per_atom": 4.6, "centre_eV": -2.57, "lower_mark_eV": -6.2, "upper_mark_eV": -0.7}, "H 1s": {"electrons_per_atom": 0.4, "centre_eV": -8.13, "lower_mark_eV": -9.1, "upper_mark_eV": -5.5}}, "shares_within_0.3_eV_of_the_valence_band_top_percent": {"O 2p": 74, "U 5f": 18, "V 3d": 1, "the rest": 7}, "shares_within_0.3_eV_of_the_conduction_band_bottom_percent": {"U 5f": 82, "V 3d": 12, "O 2p": 5, "the rest": 1}, "shares_of_the_highest_filled_state_percent": {"O 2p": 75, "U 5f": 17, "V 3d": 1, "the rest": 7}, "shares_of_the_lowest_empty_state_percent": {"U 5f": 55, "V 3d": 33, "O 2p": 9, "U 6d": 1, "the rest": 1}}, "structure": {"cell": {"a": 6.72, "b": 8.191, "c": 10.432, "beta": 108.19}, "sites": [["U", "4e", 0.0191, 0.0232, 0.3222], ["V", "4e", 0.1338, 0.6423, 0.5581], ["O", "4e", 0.0358, 0.06, 0.1091], ["O", "4e", 0.0593, 0.6526, 0.0015], ["O", "4e", 0.1403, 0.7091, 0.7323], ["O", "4e", 0.245, 0.0551, 0.7424], ["O", "4e", 0.2849, 0.0976, 0.3928], ["O", "4e", 0.3696, 0.622, 0.5627], ["O", "4e", 0.471, 0.236, 0.6401], ["H", "4e", 0.3688, 0.7282, 0.8115], ["H", "4e", 0.3926, 0.1657, 0.6878], ["H", "4e", 0.4335, 0.1995, 0.5451]], "relaxed_in": "r²SCAN+rVV10", "starting_structure": "a calculated one from the Materials Project"}, "ground_state": {"method": "r²SCAN+rVV10", "program": "our DFT code", "energy_above_hull_meV_per_atom": 12, "magnetic_order": "none"}, "notes_on_the_results": {"notes": ["The remaining notes are on the crystal's structure and ground state.", "The ground state's band edges weren't searched for again with spin–orbit coupling, so its gap with that may be too wide."]}, "run_times": {"this_property": ["Our DFT code, r²SCAN+rVV10 single point with density of states (48 atoms, 36 k-points, 378-point k-mesh for the density of states): 1.7 min on 16 vCPUs (AMD EPYC)."]}}